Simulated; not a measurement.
{"formula": "Sc6Pt5Ge", "space_group": "P2/m", "property": "relaxed structure and formation energy", "method": {"name": "r²SCAN", "program": "our DFT code", "known_error": "On alloys and other crystals with few anions or none in our tests, it missed measured formation enthalpies by 0.05 eV per atom and volumes by 1.5% on average. Its competing phases and elements may have used any of our builds. Put on one zero, their energies agreed within 0.13 meV per atom in nine of ten, but about one magnetic run in fifty ended in another state."}, "notes": ["DFT took every step of the relaxation. No distortion of lower symmetry was looked for, except any that an order of spins or orbitals brings, so the crystal may be unstable against one.", "The values with spin–orbit coupling rest on a further run, with no atom moved. All the others leave it out. In our tests on six compounds, our DFT code and VASP differed by 0.01 eV per atom on average in the coupling's effect on the formation energy.", "The hull is built from a list of measured and predicted phases of these elements, in the same method. Most of those were relaxed by a learned potential and then loosely by DFT, which in a few left the potential's cell as it was.", "In our tests the cohesive energies of 22 transition metals missed by 0.4 eV per atom on average, and a compound carries its elements' errors in proportion.", "The states at the Fermi level are averaged over about 0.1 eV.", "A label such as Sc1 counts that element's sites, in the structure's order.", "The formation energy is relative to hcp Sc (ferromagnetic in r²SCAN, unlike the real metal; the moments lower that metal by about 40 meV per Sc atom), fcc Pt and diamond Ge."], "structure": {"cell": {"a": 4.743, "b": 6.448, "c": 7.374, "beta": 107.89}, "sites": [["Sc", "2i", 0, 0.2466, 0], ["Sc", "4o", 0.3115, 0.2486, 0.6609], ["Pt", "1d", 0.5, 0, 0], ["Pt", "2m", 0.1965, 0, 0.3339], ["Pt", "2n", 0.21, 0.5, 0.3198], ["Ge", "1e", 0.5, 0.5, 0]], "relaxed_in": "r²SCAN", "before_relaxation": {"source": "a calculated one from the Alexandria database", "space_group": "P2/m", "cell": {"a": 4.792, "b": 6.42, "c": 7.439, "beta": 107.76}, "sites": [["Sc", "2i", 0, 0.247, 0], ["Sc", "4o", 0.3108, 0.2486, 0.6601], ["Pt", "1d", 0.5, 0, 0], ["Pt", "2m", 0.1985, 0, 0.332], ["Pt", "2n", 0.2078, 0.5, 0.3219], ["Ge", "1e", 0.5, 0.5, 0]]}}, "values": {"formation_energy_eV_per_atom": -1.204, "energy_above_hull_meV_per_atom": 56, "cohesive_energy_eV_per_atom": 5.91, "band_gap_eV": 0.0, "states_at_fermi_level_per_eV_per_atom": 0.49, "unenhanced_sommerfeld_coefficient_mJ_per_K2_per_mol_of_atoms": 1.15, "density_g_per_cm3": 10.2, "volume_Å3_per_atom": 17.89, "magnetic_order": "none", "formation_energy_with_spin_orbit_eV_per_atom": -1.182, "band_gap_with_spin_orbit_eV": 0.0, "states_at_fermi_level_with_spin_orbit_per_eV_per_atom": 0.48, "dimensions_of_bonding": 3, "is_polar": false, "nearest_neighbours_Å": {"Sc–Pt": 2.76, "Sc–Ge": 2.88}, "neighbours": {"Sc1": "6 Pt (2 at 2.79, 2 at 2.84 and 2 at 2.86 Å), 2 Ge at 2.88 Å and 6 Sc (1 at 3.18, 3 at 3.27 and 2 at 3.45 Å)", "Sc2": "7 Pt at 2.76 to 3.00 Å, 1 Ge at 2.88 Å and 6 Sc at 3.17 to 3.45 Å", "Pt1": "8 Sc (4 at 2.86 and 4 at 2.87 Å), 2 Pt at 3.21 Å and 2 Ge at 3.22 Å", "Pt2": "8 Sc at 2.81 to 2.90 Å and 4 Pt (1 at 3.16, 1 at 3.21 and 2 at 3.23 Å)", "Pt3": "8 Sc at 2.76 to 3.00 Å, 1 Ge at 3.07 Å and 3 Pt (1 at 3.18 and 2 at 3.23 Å)", "Ge": "8 Sc at 2.88 Å and 4 Pt (2 at 3.07 and 2 at 3.22 Å)"}, "lowest_mixture_of_other_formulas": [{"formula": "ScPt", "space_group": "Cmcm", "share_of_atoms": 0.667, "formation_energy_eV_per_atom": -1.32, "structure_is_from": "OQMD"}, {"formula": "Sc2PtGe", "space_group": "P2_1/m", "share_of_atoms": 0.333, "formation_energy_eV_per_atom": -1.142, "structure_is_from": "OQMD"}], "energy_above_that_mixture_meV_per_atom": 56}, "notes_on_the_results": {"notes": ["The ScPt in the mixture lies 15 meV per atom below a measured form, which is in space group Pm-3m (COD 1523662).", "No other structure of this formula was found to lie lower.", "No lower state came from starting with parallel or opposed spins."]}, "run_times": {"relaxation_and_ground_state": ["The learned potential PET-MAD, first guess at the structure, which DFT may not use (12 atoms): 11 s on 4 vCPUs (Intel Xeon).", "Our DFT code, r²SCAN single point, 22 runs: from 12 s (12 atoms, 144 k-points, light settings) to 2.1 min (24 atoms, 72 k-points, spin-polarised, light settings) on 4 vCPUs, summing to 15 min.", "Our DFT code, r²SCAN single point, 2 runs (12 atoms, 144 k-points, spin-polarised, light settings): 5 to 11 s each on 16 vCPUs.", "Our DFT code, r²SCAN relaxation, 3 runs (12 atoms): from 15 s (440 k-points, 5 steps) to 22 s (440 k-points, 4 steps) on 16 vCPUs (AMD EPYC), summing to 57 s.", "Our DFT code, r²SCAN relaxation, 2 runs (12 atoms): 52 s (72 k-points, 11 steps) and 61 s (200 k-points, 6 steps) on 4 vCPUs (Intel Xeon 6975P-C).", "Our DFT code, r²SCAN single point with band energies (12 atoms, 192 k-points, bands at 320 k-points): 3.2 min on 4 vCPUs (AMD EPYC 7R43).", "Our DFT code, r²SCAN single point with density of states (12 atoms, 96 k-points, 768-point k-mesh for the density of states): 27 s on 4 vCPUs (Intel Xeon 6975P-C).", "Our DFT code, r²SCAN+SOC single point with density of states (12 atoms, 96 k-points, 768-point k-mesh for the density of states): 49 s on 16 vCPUs (Intel Xeon).", "Together these used 1.9 vCPU-hours."]}}